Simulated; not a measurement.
{"formula": "Li8Ta2O9", "space_group": "P-1", "property": "point defect", "of": {"defect": "Cl on O's site", "site": ["O", "2i", 0.4231, 0.3627, 0.0569]}, "method": {"name": "r²SCAN supercell at one k-point, searched from several starting structures in PBEsol, relaxed in VASP, given its energies by single points in our DFT code, corrected for its size, and set against HSE06's band edges", "program": "VASP 6.6.1 for the supercells' structures, with our DFT code for their energies, our DFT code for the band edges and the permittivity, and pydefect 0.10.1 for the correction", "known_error": "Twenty donors' levels were 0.15 eV from measured ones on average, but the seven deeper than 0.1 eV were 0.4 off and the worst 1.4; formation energies were 0.5 eV off for Schottky and Frenkel pairs, nearly all in halides, and a like calculation of neutral oxygen vacancies was 0.8 eV off. All those tests but the oxygen vacancies' had VASP's energies for the supercells, and not our DFT code's. The cells weren't relaxed again in our DFT code, which would usually change the energies only slightly. A capture's relaxation and emission peak are more sensitive to that."}, "notes": ["Only the nearest neighbours are listed, so longer bonds may be left out. In such a compound of Ta, HSE06's gap may be too wide as well as too narrow, and the levels' depths err with it. The edges' error also passes into the formation energies of charged states, and of those with a shallow or localised carrier.", "The remaining notes are on the crystal's structure and ground state.", "In a wide-gap oxide of Ti, V, Nb, Ta, Mo or W, the gap in r²SCAN is typically 0 to 15% below the measured edge of absorption, by our tests."], "caution": "Some of these results are doubtful; see the notes after them.", "structure": {"cell": {"a": 5.846, "b": 8.753, "c": 15.172, "alpha": 87.21, "beta": 79.21, "gamma": 70.63}, "sites": [["Li", "2i", 0.0259, 0.1259, 0.0415], ["Li", "2i", 0.0695, 0.6217, 0.4637], ["Li", "2i", 0.0909, 0.878, 0.7354], ["Li", "2i", 0.0976, 0.4095, 0.1404], ["Li", "2i", 0.1726, 0.6242, 0.237], ["Li", "2i", 0.1753, 0.8704, 0.5369], ["Li", "2i", 0.2061, 0.3729, 0.9603], ["Li", "2i", 0.242, 0.9095, 0.3479], ["Li", "2i", 0.287, 0.6269, 0.0493], ["Li", "2i", 0.2897, 0.3757, 0.764], ["Li", "2i", 0.3292, 0.1295, 0.4459], ["Li", "2i", 0.3716, 0.8388, 0.1587], ["Li", "2i", 0.4188, 0.379, 0.5219], ["Li", "2i", 0.4405, 0.877, 0.9794], ["Li", "2i", 0.4481, 0.1237, 0.2623], ["Li", "2i", 0.4727, 0.6602, 0.6468], ["Ta", "2i", 0.0077, 0.375, 0.3487], ["Ta", "2i", 0.1403, 0.1231, 0.8558], ["Ta", "2i", 0.2427, 0.129, 0.6391], ["Ta", "2i", 0.391, 0.6254, 0.8543], ["O", "2i", 0.0223, 0.355, 0.857], ["O", "2i", 0.0361, 0.1384, 0.5549], ["O", "2i", 0.0408, 0.874, 0.2524], ["O", "2i", 0.1021, 0.3766, 0.6591], ["O", "2i", 0.1005, 0.6351, 0.9401], ["O", "2i", 0.1304, 0.1434, 0.3433], ["O", "2i", 0.1459, 0.8889, 0.0632], ["O", "2i", 0.194, 0.6238, 0.7496], ["O", "2i", 0.205, 0.3852, 0.4359], ["O", "2i", 0.2641, 0.8733, 0.8414], ["O", "2i", 0.277, 0.6128, 0.5605], ["O", "2i", 0.3088, 0.3724, 0.247], ["O", "2i", 0.3413, 0.1117, 0.9426], ["O", "2i", 0.3591, 0.8968, 0.6425], ["O", "2i", 0.4217, 0.1255, 0.7501], ["O", "2i", 0.4231, 0.3627, 0.0569], ["O", "2i", 0.4753, 0.8556, 0.441], ["O", "2i", 0.4886, 0.6056, 0.1559]], "relaxed_in": "r²SCAN", "starting_structure": "a guess, made by putting other elements into another crystal's structure, and relaxing or resizing it with learned potentials"}, "values": {"host_band_gap_eV": 5.57, "stable_charges": [1, 0], "further_charges_may_be_stable": true, "transition_levels": [{"charges": "+1/0", "above_valence_band_eV": 4.56, "below_conduction_band_eV": 1.0, "kind": "electron localised at the defect"}], "formation_energy_with_fermi_level_at_valence_band_top_eV": {"+1": -2.35, "0": 2.22}, "formation_energy_with_fermi_level_in_mid_gap_eV": 0.44, "growth_for_these_energies": {"favours_the_defect": "most", "chemical_potentials_from_elements_at_0_K_eV": {"Cl": -3.41, "O": -4.87}, "in_equilibrium_with": ["elemental Ta", "solid Li₃TaO₄ from the Materials Project", "solid LiCl from the Materials Project"]}, "unpaired_electrons": {"+1": 0, "0": 1}, "capture_of_a_carrier": {"charge_before": 0, "captures": "hole", "zero_phonon_line_eV": 4.56, "relaxation_energy_eV": 1.03, "mean_phonon_energy_meV": 88, "huang_rhys_factor": 11.7, "classical_barrier_to_nonradiative_capture_eV": 3.05, "emission_peak_if_radiative_eV": 3.54, "emission_width_at_300_K_eV": 0.73}}, "ground_state": {"method": "r²SCAN", "program": "our DFT code", "energy_above_hull_meV_per_atom": 0, "magnetic_order": "none"}, "notes_on_the_results": {"notes": ["Charges from +1 to −1 were calculated, in a supercell of 152 atoms whose images lie 8.8 Å apart. There, at one mean-value k-point, away from Γ, VASP relaxed twelve defect structures with PBEsol, and then, with r²SCAN, the best at each charge that the defect held. A relaxation stops, often at its first step in the second functional, once it is predicted to gain under 4 meV more in the first or 8 meV in the second, and that gain is counted. One that runs out of steps may have up to 50 meV left. The size correction (after Kumagai and Oba) uses a static permittivity of 15.5 to 18.0 by axis. Of three sites it is on the one that is lowest at a charge of +1, by 0.53 and 1.33 eV in PBEsol. Its other charges were started only there, and on another site its levels may differ. Of the 18 sites that O has, only three were calculated.", "Aligned by the mean electrostatic potential, HSE06's valence-band top lies 0.77 eV below r²SCAN's, and its conduction-band bottom 0.31 eV above r²SCAN's, whose gap is 4.49 eV with the supercell's settings. These values leave out spin–orbit coupling, which narrows the ground state's gap by 0.03 eV. Unless it is said below, a deep level stays put while those edges move, so its depth changes by that edge's shift.", "The formation energies and levels are from single points in our DFT code with r²SCAN, at the same k-point, on the structures that VASP relaxed: the perfect cell's and the defect's at charges of +1, 0 and −1, and also as the trapped electron distorts it. The elements' energies are our DFT code's too, as the chemical potentials are. The structures, the spins, the orbitals that decide which states count and the relaxation that follows a capture are VASP's. So are r²SCAN's own gap and band edges above, and the energy by which the perfect crystal traps a carrier, which therefore compares only roughly with the energies here.", "At the level (+1/0) the electron is localised on a single Ta (one with 1 Cl and 5 O neighbours). Its energy is taken from the orbital that it fills, in the distorted cell with that orbital empty, since r²SCAN would spread it out, and moves with the conduction-band bottom from r²SCAN to HSE06. It isn't known whether the defect can turn negative, since no starting structure put a second electron into the first one's distortion.", "At a charge of +1, it has 5 Li at 2.22 to 2.45 Å and 1 Ta at 2.49 Å, where O had 1 Ta at 1.91 Å and 5 Li at 2.01 to 2.19 Å, and lies 0.3 Å off the site. At a charge of 0 the defect has the localised electron. 71% of its orbital is on one Ta, with 7% on one O nearby. The Ta's 5 bonds to O, of 1.89 to 2.07 Å, lengthen by between 0.01 and 0.11 Å, and its bond to Cl, of 2.49 Å, shortens by 0.04 Å.", "At a charge of 0 the defect can capture a hole from the valence-band top, which frees 4.56 eV. The atoms then move, by 1.7 amu^½ Å in mass-weighted distance, and give 1.03 eV to phonons, so the emission peaks at 3.54 eV. Of that relaxation, 0.36 eV is the correction for the cell's size, mostly for the ions' polarisation beyond it. The motion and its forces are only those within the cell. By the forces that set off that motion, the phonons' mean energy is 88 meV, and so the Huang–Rhys factor is 12. That makes the band 0.71 eV wide at half its height in the cold, and 0.73 eV at 300 K. The two states' parabolas cross 3.0 eV up, which is the classical barrier to capture without light. Any error in HSE06's gap passes into these energies. Stiff modes rule the phonons' mean energy, so the Huang–Rhys factor is a lower bound. The hole is taken from its band's edge, though by this method it first traps itself in this crystal, by 0.93 eV, which would lower the zero-phonon line by as much. In our tests in GaN, this method's emission peaks were 0.15 to 0.9 eV too low.", "At a charge of −1 the extra electrons spread widely from each of the search's usual starting structures that settled in PBEsol, whose conduction band lies too low. So four distorted starting structures were relaxed again at a k-point where that band lies 0.15 eV higher. None gave a settled structure with those electrons localised in the gap. A DX centre isn't ruled out.", "By this method an electron also traps itself in the perfect crystal, by 0.37 eV, so no more than the rest of its depth binds it to the defect.", "Cl₂ and O₂ are taken as no richer than at 1000 K and 1 bar, and all else is at 0 K. With the Fermi level less than 2.35 eV above the valence-band top its energy is below zero, so it would form until it had pushed the Fermi level back. The supercell's shape and volume were held, and the strain around this Cl reaches its images, so the formation energies may be too high or too low."]}, "run_times": {"this_property": ["Our DFT code, r²SCAN single point (76 atoms, 16 k-points): 16 s on 16 vCPUs (AMD EPYC).", "Our DFT code, r²SCAN single point, 5 runs (152 atoms, 1 k-point): from 58 s to 3.7 min (spin-polarised) on 4 vCPUs (Intel Xeon), summing to 9.8 min.", "Our DFT code, HSE06 single point with band energies (76 atoms, 12 k-points, bands at 6 k-points): 6.6 min on 32 vCPUs (AMD EPYC).", "Our DFT code, r²SCAN single point with band energies (76 atoms, 30 k-points, bands at 4 k-points): 20 s on 16 vCPUs (AMD EPYC).", "Our DFT code, r²SCAN single point with band energies (76 atoms, 30 k-points, bands at 12 k-points): 3.2 min on 4 vCPUs (Intel Xeon).", "Our DFT code, r²SCAN DFPT Γ-point phonons, permittivity and Born charges with their ground state (76 atoms, 16 k-points, further k-points of its own for the field's response): 7.3 min on 16 vCPUs (AMD EPYC).", "pydefect, finite-size charge corrections, 16 runs: 3 to 11 s each on 4 vCPUs (AMD EPYC), summing to 64 s.", "Its runs, timed or not, include those on the perfect crystal, and any on an element, but not those behind its hull of competing phases."]}}